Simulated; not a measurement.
{"formula": "Na2CuZnF6", "space_group": "P2_1/c", "property": "orbital make-up of the electronic states", "method": {"name": "r²SCAN+U (U = 3 eV on Cu), with Löwdin's projections of the states", "program": "our DFT code", "known_error": "In our tests on eleven compounds of Cr to Ni, VASP's U, which acts on other orbitals than our DFT code's, gave the d states 1 to 9 points more of the valence edge, in one made the lowest empty state another band's, and moved the d states' centre up by up to 0.4 eV and the anion's p down by up to 0.6 in the five where those were compared, while another choice of orbitals often changes a share by 10 to 60% of itself."}, "notes": ["Our DFT code projects the states on free atoms' orbitals, made orthogonal by Löwdin's method, and our own script averages over energy, so counts and shares are approximate.", "A shell's centre is the mean energy of the middle 80% of its filled states, over all its element's atoms, and its marks are the means around their 10% and 90% points. Its count includes its share of the bonds, so a formally empty shell has one too.", "What a shell has below the lowest energy that is counted, as in the 2s bands of N, O and F, is left out, so its count can be short.", "In our tests against measurement (in arXiv:1505.05245 and arXiv:2007.11150), r²SCAN put the d states of Zn and Cd 1.6 to 3.2 eV too high.", "Energies are from the valence-band top, and states are counted down to −12 eV, or −17 for Zn 3d. A shell may have gaps between its marks, so its centre is a mean and needn't be a level. Weight in a distant band can pull a mark far out, and the centre too.", "The U lowers the filled states of the shell that it acts on and raises the empty ones, so these figures depend on its size.", "The shares of the highest filled and the lowest empty state are means over any states that are degenerate with them. Those within 0.3 eV can differ, since a flatter band nearby can outweigh that state.", "The rest of the states lies in shells that aren't named, such as most elements' outer s, or in no orbital, as between the atoms. Most metals' empty p shells aren't projected on, so their neighbours' counts and shares take in part of that weight.", "The remaining notes are on the crystal's structure and ground state.", "In our tests on five chlorides and bromides, the gap in r²SCAN with a U was up to 1.5 eV too narrow. We have tested no fluoride, whose gap may be several eV too narrow.", "r²SCAN+U can choose the wrong magnetic order, or give one to a crystal that really has none."], "caution": "The crystal's structure or ground state is in some doubt; see the notes after the results.", "structure": {"cell": {"a": 5.398, "b": 5.649, "c": 9.199, "beta": 124.75}, "sites": [["Na", "4e", 0.273, 0.0643, 0.7549], ["Cu", "2a", 0, 0, 0], ["Zn", "2d", 0.5, 0, 0.5], ["F", "4e", 0.132, 0.0371, 0.2391], ["F", "4e", 0.2602, 0.6904, 0.0593], ["F", "4e", 0.3609, 0.1998, 0.0516]], "relaxed_in": "r²SCAN+U (U = 3 eV on Cu)", "starting_structure": "a calculated one from the Alexandria database"}, "values": {"filled_shells": {"Cu 3d": {"electrons_per_atom": 9.1, "centre_eV": -3.41, "lower_mark_eV": -5.7, "upper_mark_eV": -1.2}, "Zn 3d": {"electrons_per_atom": 10.0, "centre_eV": -3.8, "lower_mark_eV": -5.4, "upper_mark_eV": -1.7}, "F 2p": {"electrons_per_atom": 5.8, "centre_eV": -3.38, "lower_mark_eV": -5.4, "upper_mark_eV": -1.8}}, "shares_within_0.3_eV_of_the_valence_band_top_percent": {"F 2p": 48, "Cu 3d": 40, "Zn 3d": 12, "the rest": 1}, "shares_within_0.3_eV_of_the_conduction_band_bottom_percent": {"Cu 3d": 79, "F 2p": 16, "the rest": 4}, "shares_of_the_highest_filled_state_percent": {"F 2p": 50, "Cu 3d": 37, "Zn 3d": 13, "the rest": 1}, "shares_of_the_lowest_empty_state_percent": {"Cu 3d": 80, "F 2p": 14, "the rest": 6}}, "ground_state": {"method": "r²SCAN+U", "program": "our DFT code", "energy_above_hull_meV_per_atom": 9, "magnetic_order": "antiferromagnetic"}, "notes_on_the_results": {"notes": ["The remaining notes are on the crystal's structure and ground state.", "The electrons with a U may settle in several states, and this is the lowest that a search found in this cell."]}, "run_times": {"this_property": ["Our DFT code, r²SCAN+U single point with density of states (20 atoms, 100 k-points, 880-point k-mesh for the density of states, spin-polarised): 2.4 min on 16 vCPUs (Intel Xeon)."]}}